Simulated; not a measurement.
{"formula": "Ir3Ge7", "space_group": "Im-3m", "property": "Seebeck coefficient against doping and temperature", "of": {"carriers": "holes"}, "method": {"name": "Boltzmann equation at a constant relaxation time, on HSE06's bands with spin–orbit coupling, as our own script fitted them to its levels and r²SCAN's", "program": "The DFT code and BoltzTraP2 26.3.1", "known_error": "In our tests on five undoped semimetals at 300 K, it had the wrong sign in two, and missed the measured coefficients by 8 to 79 μV/K, while it gave another, Fe₂VAl, a false gap of about 1 eV. In later tests with the DFT code on ScAs and WSi₂, whose bands overlap by over 1 eV, it had the right signs, and missed their small coefficients by up to 7 μV/K. Our only test on a doped crystal whose bands overlap by over 0.1 eV in r²SCAN was Cu₃SbSe₄, which is really a semiconductor, and there it missed measured coefficients by up to 370 μV/K."}, "notes": ["BoltzTraP2 interpolated the bands from 432 k-points that symmetry leaves distinct, and misses further points near the edges by about 1 meV.", "Each mass is that of one parabolic band with as many holes and the same conductivity or Seebeck coefficient. Those are of the holes alone, and count the undoped crystal's own among them.", "While one sign of carrier conducts, the coefficient depends on how the relaxation time changes with energy, and not on its length. The second set of values has scattering in proportion to the density of states, which in doped crystals missed measurements by more, nearly always falling short, and sometimes had the wrong sign. Among undoped semimetals it had the measured sign in CoSi, NbP, NbAs, TaAs and ScAs, but on r²SCAN's bands not in Fe₂VAl.", "Doping only moves the Fermi level in the static crystal's bands, which is crude at 10²¹ per cm³. Phonon drag and polarons are left out, and whether the crystal can be so doped or so heated isn't calculated."], "caution": "Some of these results are doubtful; see the notes after them.", "structure": {"cell": {"a": 8.704}, "sites": [["Ir", "12e", 0.3398, 0, 0], ["Ge", "12d", 0.25, 0, 0.5], ["Ge", "16f", 0.1673, 0.1673, 0.1673]], "relaxed_in": "r²SCAN", "starting_structure": "a calculated one from the Materials Project"}, "values": {"net_doping_per_cm3": [1e+18, 1e+19, 1e+20, 1e+21], "seebeck_coefficient_microvolt_per_K": {"300 K": [35, 36, 40, 27], "600 K": [50, 51, 57, 47], "900 K": [43, 44, 52, 60]}, "seebeck_coefficient_with_scattering_by_density_of_states_microvolt_per_K": {"300 K": [-35, -36, -37, -37], "600 K": [-24, -25, -33, -49], "900 K": [-17, -18, -24, -47]}, "conductivity_over_relaxation_time_1e18_per_ohm_m_s": {"300 K": [32, 33, 37, 70], "600 K": [33, 33, 36, 62], "900 K": [35, 35, 37, 57]}, "undoped_seebeck_coefficient_microvolt_per_K": {"300 K": 35, "600 K": 50, "900 K": 43}, "undoped_seebeck_coefficient_with_scattering_by_density_of_states_microvolt_per_K": {"300 K": -35, "600 K": -24, "900 K": -17}, "undoped_conductivity_over_relaxation_time_1e18_per_ohm_m_s": {"300 K": 32, "600 K": 33, "900 K": 35}, "undoped_carriers_of_each_sign_per_cm3": {"300 K": 1.5e+20, "600 K": 1.9e+20, "900 K": 2.6e+20}, "fermi_level_below_the_valence_band_top_eV": {"300 K": [0.27, 0.27, 0.3, 0.42], "600 K": [0.24, 0.25, 0.27, 0.4], "900 K": [0.21, 0.21, 0.24, 0.37]}, "conductivity_mass_in_electron_masses": {"300 K": [0.21, 0.21, 0.24, 0.46], "600 K": [0.28, 0.28, 0.31, 0.54], "900 K": [0.4, 0.4, 0.42, 0.63]}, "seebeck_mass_in_electron_masses": {"300 K": [0.72, 0.73, 0.87, 1.1], "600 K": [0.83, 0.84, 0.91, 1.1], "900 K": [0.96, 0.96, 0.99, 1.1]}, "highest_power_factor_over_relaxation_time_1e10_W_per_m_K2_s": {"300 K": 8.0, "600 K": 17, "900 K": 21}, "doping_at_that_power_factor_per_cm3": {"300 K": 4e+20, "600 K": 5e+20, "900 K": 8e+20}, "seebeck_coefficient_at_that_power_factor_microvolt_per_K": {"300 K": 40, "600 K": 58, "900 K": 63}, "overlap_of_these_bands_eV": 0.59}, "ground_state": {"method": "r²SCAN", "program": "dft", "energy_above_hull_meV_per_atom": 10, "magnetic_order": "none"}, "notes_on_the_results": {"notes": ["The bands are r²SCAN's, corrected by a fit to HSE06's own levels at 46 k-points. Near the edges the fit misses a point that is left out of it by about 12 meV, on average.", "The bands have an overlap of 0.59 eV, against an overlap of 0.72 eV in r²SCAN with spin–orbit coupling. A narrow gap or an overlap can change much with the method, and these results with it.", "Within 0.3 eV of their top, the valence bands have maxima at Γ (one valley), at Γ (one valley, 0.13 eV lower) and at a point near k = (0.5, 0.5, 0.17) (12 valleys, 0.25 eV lower). Here k is in the reciprocal axes of the conventional cell. Valleys with a barrier of under 15 meV between them count as one.", "If the real crystal has a gap, even HSE06 may leave it too narrow or closed, since the structure was relaxed without one, which can move the bonds that set it.", "The undoped crystal's own electrons and holes change the coefficient by 10 μV/K or more up to 10²⁰ per cm³ at 300 K, up to 10²¹ at 600 K and up to 10²¹ at 900 K, and the second set's often at heavier doping and lower temperature too. Those values hang on the overlap, and on giving electrons and holes the same relaxation time.", "The undoped values hang on the overlap, and the coefficient above all on the assumption that electrons and holes have the same relaxation time. At 300, 600 and 900 K the two sets disagree even in its sign, so the bands alone don't settle it.", "The highest power factor is sought among the dopings of 10¹⁷ to 10²¹ per cm³ that give the coefficient the carriers' own sign, and leave the Fermi level within 0.5 eV of the overlap. At 300, 600 and 900 K its coefficient is under 100 μV/K in size, so the carriers' own conduction of heat would leave a poor thermoelectric.", "The remaining notes are on the crystal's structure and ground state.", "Spin–orbit coupling takes the ground state's density of states at the Fermi level from 0.07 to 0.13 per eV per atom."]}, "run_times": {"this_property": ["r²SCAN+SOC single point with band energies, 14 runs (20 atoms, 6×6×6 k-mesh): from 28 s (bands at 4 k-points) to 79 s (bands at 52 k-points) on 16 vCPUs (AMD EPYC), summing to 13 min.", "Gaussian-process model of a hybrid's correction to the bands, 4 runs: 2 to 3 s each on 4 vCPUs (Intel Xeon), summing to 9 s.", "HSE06+SOC single point with band energies, 7 runs (20 atoms, 3×3×3 k-mesh, bands at 6 k-points, light settings): 9.6 to 11 min each on 16 vCPUs (AMD EPYC), summing to 74 min.", "BoltzTraP2, band interpolation and Boltzmann transport (20 atoms, 11 bands, 432 irreducible k-points): 6 s on 4 vCPUs (Intel Xeon).", "BoltzTraP2, band interpolation and search for valleys (20 atoms, 11 bands, 432 irreducible k-points): 5 s on 4 vCPUs (Intel Xeon).", "Together these used 23 vCPU-hours."]}}